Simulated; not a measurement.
{"material": "amorphous Sr₀.₈In₀.₂O₁.₁ on 4H-SiC", "family": "amorphous insulators on GaN and silicon carbide", "design": {"channel": "4H-SiC", "host": "Sr", "guest": "In", "share": 0.2, "nitrogen": 0}, "what": "one periodic stack of amorphous Sr₀.₈In₀.₂O₁.₁ and 4H-SiC(0001), with two interfaces", "formula": "In10Sr40C120H24O67Si120", "method": "Quenched from the melt with the learned potential PET-MAD, and partly relaxed in r²SCAN with the channel's inner planes held. The barriers use this stack's line-up, HSE06 edges for the channel, and dielectric-dependent PBE0 edges for the vibrating glass. The channel is two mirrored halves, whose backs are capped with hydrogen and face each other across a gap.", "check_against_measurements": {"summary": "Barriers for holes were compared with 18 photoemission values from three groups, mostly of simple oxides on GaN. A change of insulator within one group's values was 0.63 eV off, against 1.03 eV for predicting no change, but among the metal oxides alone it was hardly better than predicting no change. Barriers for electrons failed the same check (1.6 eV off, no better than no change), and oxynitrides, the interface's own dipole and the other properties are unchecked.", "properties": {"barrier for holes": {"bar": "missed, with an error in a change of 0.63 eV, where 0.5 was allowed and predicting no change gives 1.03", "least_change_taken_as_resolved": "0.65 eV"}}, "failed": {"barrier for electrons": "an error in a change of 1.63 eV, against a bar of 0.50 and 1.60 for predicting no change"}}, "known_limit": "Against 12 measured cases on GaN and SiC, ten of this method's conduction edges were within about 0.8 eV, as often high as low. MgO's was about 3 eV too low, and that of an oxide of Al and Ti 1.5 eV too high. So a change in the barrier for electrons between insulators was no better than predicting none.", "caveats": ["By our own rule, a cell is partly crystallised if its cations' strongest Bragg peak is over half a perfect crystal's. Glassy ones have 0.15 to 0.4 of it, and some lie between.", "The hybrid's gaps of these glasses can miss those of real films by about 2 eV either way. Silica's is 9.9 eV against a measured 8.9 (Afanas'ev and Stesmans, 2000), and MgO's barriers on GaN are 2.3 eV for holes and 0.1 for electrons, against a measured 1.2 and 2.8 (Supardan and colleagues, 2019)."], "quench_ps": 13.8, "partly_crystallised": false, "strongest_bragg_peak_of_the_cations": 0.297, "barriers_ev": {"electrons": -1.485, "holes": 2.513}, "r2scan_gap_at_one_k_point_ev": 0.936, "largest_force_left_ev_angstrom": 0.13, "structure_from_learned_potential": {"lattice_angstrom": [[9.228, 5.328, 0.0], [-9.228, 5.328, 0.0], [0.0, 0.0, 51.358]], "sites_fractional": [["Si", 0.9996, 0.5039, 0.5344], ["Si", 0.1666, 0.834, 0.5352], ["Si", 0.9972, 0.0006, 0.5345], ["Si", 0.1631, 0.3318, 0.5218], ["Si", 0.3272, 0.661, 0.5353], ["Si", 0.3328, 0.1681, 0.534], ["Si", 0.4984, 0.4946, 0.5345], ["Si", 0.6594, 0.8275, 0.536], ["Si", 0.5008, 0.0012, 0.5353], ["Si", 0.6695, 0.3345, 0.5345], ["Si", 0.8319, 0.6654, 0.5333], ["Si", 0.8321, 0.1638, 0.535], ["C", 0.166, 0.6675, 0.5218], ["C", 0.3325, 0.0003, 0.5223], ["C", 0.1648, 0.1647, 0.5202], ["C", 0.333, 0.4987, 0.5207], ["C", 0.4952, 0.8298, 0.5226], ["C", 0.5003, 0.3317, 0.5214], ["C", 0.663, 0.664, 0.522], ["C", 0.8287, 0.996, 0.5222], ["C", 0.6677, 0.1661, 0.5219], ["C", 0.8341, 0.5003, 0.5209], ["C", 0.0004, 0.8348, 0.5219], ["C", 0.9966, 0.334, 0.5213], ["Si", 0.1667, 0.6679, 0.4851], ["Si", 0.3336, 0.9998, 0.4853], ["Si", 0.1665, 0.1646, 0.4834], ["Si", 0.3354, 0.5018, 0.4836], ["Si", 0.4992, 0.8332, 0.4856], ["Si", 0.5009, 0.3331, 0.4849], ["Si", 0.6662, 0.6664, 0.4852], ["Si", 0.8311, 0.9982, 0.4854], ["Si", 0.6662, 0.1658, 0.4853], ["Si", 0.8334, 0.5003, 0.4847], ["Si", 0.9999, 0.8333, 0.4851], ["Si", 0.9974, 0.3336, 0.4837], ["C", 0.1667, 0.5, 0.4724], ["C", 0.3333, 0.8333, 0.4724], ["C", 0.1667, 1.0, 0.4724], ["C", 0.3333, 0.3333, 0.4724], ["C", 0.5, 0.6667, 0.4724], ["C", 0.5, 0.1667, 0.4724], ["C", 0.6667, 0.5, 0.4724], ["C", 0.8333, 0.8333, 0.4724], ["C", 0.6667, 1.0, 0.4724], ["C", 0.8333, 0.3333, 0.4724], ["C", 0.0, 0.6667, 0.4724], ["C", 0.0, 0.1667, 0.4724], ["Si", 0.1667, 0.5, 0.4355], ["Si", 0.3333, 0.8333, 0.4355], ["Si", 0.1667, 1.0, 0.4355], ["Si", 0.3333, 0.3333, 0.4355], ["Si", 0.5, 0.6667, 0.4355], ["Si", 0.5, 0.1667, 0.4355], ["Si", 0.6667, 0.5, 0.4355], ["Si", 0.8333, 0.8333, 0.4355], ["Si", 0.6667, 1.0, 0.4355], ["Si", 0.8333, 0.3333, 0.4355], ["Si", 0.0, 0.6667, 0.4355], ["Si", 0.0, 0.1667, 0.4355], ["C", 0.1667, 0.6667, 0.4233], ["C", 0.3333, 0.0, 0.4233], ["C", 0.1667, 0.1667, 0.4233], ["C", 0.3333, 0.5, 0.4233], ["C", 0.5, 0.8333, 0.4233], ["C", 0.5, 0.3333, 0.4233], ["C", 0.6667, 0.6667, 0.4233], ["C", 0.8333, 0.0, 0.4233], ["C", 0.6667, 0.1667, 0.4233], ["C", 0.8333, 0.5, 0.4233], ["C", 0.0, 0.8333, 0.4233], ["C", 0.0, 0.3333, 0.4233], ["Si", 0.1667, 0.6667, 0.3865], ["Si", 0.3333, 0.0, 0.3865], ["Si", 0.1667, 0.1667, 0.3865], ["Si", 0.3333, 0.5, 0.3865], ["Si", 0.5, 0.8333, 0.3865], ["Si", 0.5, 0.3333, 0.3865], ["Si", 0.6667, 0.6667, 0.3865], ["Si", 0.8333, 0.0, 0.3865], ["Si", 0.6667, 0.1667, 0.3865], ["Si", 0.8333, 0.5, 0.3865], ["Si", 0.0, 0.8333, 0.3865], ["Si", 0.0, 0.3333, 0.3865], ["C", 1.0, 0.5, 0.3744], ["C", 0.1667, 0.8333, 0.3744], ["C", 0.0, 0.0, 0.3744], ["C", 0.1667, 0.3333, 0.3744], ["C", 0.3333, 0.6667, 0.3744], ["C", 0.3333, 0.1667, 0.3744], ["C", 0.5, 0.5, 0.3744], ["C", 0.6667, 0.8333, 0.3744], ["C", 0.5, 1.0, 0.3744], ["C", 0.6667, 0.3333, 0.3744], ["C", 0.8333, 0.6667, 0.3744], ["C", 0.8333, 0.1667, 0.3744], ["Si", 1.0, 0.5, 0.3375], ["Si", 0.1667, 0.8333, 0.3375], ["Si", 0.0, 0.0, 0.3375], ["Si", 0.1667, 0.3333, 0.3375], ["Si", 0.3333, 0.6667, 0.3375], ["Si", 0.3333, 0.1667, 0.3375], ["Si", 0.5, 0.5, 0.3375], ["Si", 0.6667, 0.8333, 0.3375], ["Si", 0.5, 1.0, 0.3375], ["Si", 0.6667, 0.3333, 0.3375], ["Si", 0.8333, 0.6667, 0.3375], ["Si", 0.8333, 0.1667, 0.3375], ["C", 0.1667, 0.6667, 0.3252], ["C", 0.3333, 0.0, 0.3252], ["C", 0.1667, 0.1667, 0.3252], ["C", 0.3333, 0.5, 0.3252], ["C", 0.5, 0.8333, 0.3252], ["C", 0.5, 0.3333, 0.3252], ["C", 0.6667, 0.6667, 0.3252], ["C", 0.8333, 0.0, 0.3252], ["C", 0.6667, 0.1667, 0.3252], ["C", 0.8333, 0.5, 0.3252], ["C", 0.0, 0.8333, 0.3252], ["C", 0.0, 0.3333, 0.3252], ["H", 0.1667, 0.6667, 0.3044], ["H", 0.3333, 0.0, 0.3044], ["H", 0.1667, 0.1667, 0.3044], ["H", 0.3333, 0.5, 0.3044], ["H", 0.5, 0.8333, 0.3044], ["H", 0.5, 0.3333, 0.3044], ["H", 0.6667, 0.6667, 0.3044], ["H", 0.8333, 0.0, 0.3044], ["H", 0.6667, 0.1667, 0.3044], ["H", 0.8333, 0.5, 0.3044], ["H", 0.0, 0.8333, 0.3044], ["H", 0.0, 0.3333, 0.3044], ["Si", 0.0035, 0.5028, 0.9985], ["Si", 0.1688, 0.8345, 0.9988], ["Si", 0.0001, 0.9996, 0.0084], ["Si", 0.1666, 0.3361, 0.9986], ["Si", 0.3422, 0.6766, 0.9984], ["Si", 0.3342, 0.1652, 0.0001], ["Si", 0.5, 0.5024, 0.9982], ["Si", 0.6721, 0.8307, 0.9995], ["Si", 0.5022, 0.0055, 0.0002], ["Si", 0.6699, 0.333, 0.9993], ["Si", 0.8329, 0.6644, 0.9997], ["Si", 0.8335, 0.1642, 0.998], ["C", 0.1701, 0.67, 0.0113], ["C", 0.3322, 0.9992, 0.0125], ["C", 0.1681, 0.1687, 0.0124], ["C", 0.3336, 0.5028, 0.0113], ["C", 0.5074, 0.8389, 0.012], ["C", 0.5, 0.3336, 0.0115], ["C", 0.6675, 0.6645, 0.0124], ["C", 0.834, 0.0003, 0.013], ["C", 0.6702, 0.1674, 0.0124], ["C", 0.8366, 0.501, 0.0121], ["C", 0.0019, 0.8326, 0.0124], ["C", 0.9996, 0.3332, 0.0112], ["Si", 0.1677, 0.6672, 0.0483], ["Si", 0.3335, 0.9996, 0.049], ["Si", 0.1679, 0.1684, 0.0497], ["Si", 0.3333, 0.5011, 0.0482], ["Si", 0.5011, 0.8339, 0.0486], ["Si", 0.5005, 0.3337, 0.0483], ["Si", 0.6658, 0.6653, 0.0487], ["Si", 0.8321, 0.0003, 0.0498], ["Si", 0.6677, 0.1672, 0.0487], ["Si", 0.8336, 0.4996, 0.0486], ["Si", 0.0003, 0.832, 0.0498], ["Si", 0.9997, 0.334, 0.0482], ["C", 0.1667, 0.5, 0.0612], ["C", 0.3333, 0.8333, 0.0612], ["C", 0.1667, 1.0, 0.0612], ["C", 0.3333, 0.3333, 0.0612], ["C", 0.5, 0.6667, 0.0612], ["C", 0.5, 0.1667, 0.0612], ["C", 0.6667, 0.5, 0.0612], ["C", 0.8333, 0.8333, 0.0612], ["C", 0.6667, 1.0, 0.0612], ["C", 0.8333, 0.3333, 0.0612], ["C", 0.0, 0.6667, 0.0612], ["C", 0.0, 0.1667, 0.0612], ["Si", 0.1667, 0.5, 0.0981], ["Si", 0.3333, 0.8333, 0.0981], ["Si", 0.1667, 1.0, 0.0981], ["Si", 0.3333, 0.3333, 0.0981], ["Si", 0.5, 0.6667, 0.0981], ["Si", 0.5, 0.1667, 0.0981], ["Si", 0.6667, 0.5, 0.0981], ["Si", 0.8333, 0.8333, 0.0981], ["Si", 0.6667, 1.0, 0.0981], ["Si", 0.8333, 0.3333, 0.0981], ["Si", 0.0, 0.6667, 0.0981], ["Si", 0.0, 0.1667, 0.0981], ["C", 0.1667, 0.6667, 0.1103], ["C", 0.3333, 0.0, 0.1103], ["C", 0.1667, 0.1667, 0.1103], ["C", 0.3333, 0.5, 0.1103], ["C", 0.5, 0.8333, 0.1103], ["C", 0.5, 0.3333, 0.1103], ["C", 0.6667, 0.6667, 0.1103], ["C", 0.8333, 0.0, 0.1103], ["C", 0.6667, 0.1667, 0.1103], ["C", 0.8333, 0.5, 0.1103], ["C", 0.0, 0.8333, 0.1103], ["C", 0.0, 0.3333, 0.1103], ["Si", 0.1667, 0.6667, 0.1471], ["Si", 0.3333, 0.0, 0.1471], ["Si", 0.1667, 0.1667, 0.1471], ["Si", 0.3333, 0.5, 0.1471], ["Si", 0.5, 0.8333, 0.1471], ["Si", 0.5, 0.3333, 0.1471], ["Si", 0.6667, 0.6667, 0.1471], ["Si", 0.8333, 0.0, 0.1471], ["Si", 0.6667, 0.1667, 0.1471], ["Si", 0.8333, 0.5, 0.1471], ["Si", 0.0, 0.8333, 0.1471], ["Si", 0.0, 0.3333, 0.1471], ["C", 1.0, 0.5, 0.1592], ["C", 0.1667, 0.8333, 0.1592], ["C", 0.0, 0.0, 0.1592], ["C", 0.1667, 0.3333, 0.1592], ["C", 0.3333, 0.6667, 0.1592], ["C", 0.3333, 0.1667, 0.1592], ["C", 0.5, 0.5, 0.1592], ["C", 0.6667, 0.8333, 0.1592], ["C", 0.5, 1.0, 0.1592], ["C", 0.6667, 0.3333, 0.1592], ["C", 0.8333, 0.6667, 0.1592], ["C", 0.8333, 0.1667, 0.1592], ["Si", 1.0, 0.5, 0.1961], ["Si", 0.1667, 0.8333, 0.1961], ["Si", 0.0, 0.0, 0.1961], ["Si", 0.1667, 0.3333, 0.1961], ["Si", 0.3333, 0.6667, 0.1961], ["Si", 0.3333, 0.1667, 0.1961], ["Si", 0.5, 0.5, 0.1961], ["Si", 0.6667, 0.8333, 0.1961], ["Si", 0.5, 1.0, 0.1961], ["Si", 0.6667, 0.3333, 0.1961], ["Si", 0.8333, 0.6667, 0.1961], ["Si", 0.8333, 0.1667, 0.1961], ["C", 0.1667, 0.6667, 0.2084], ["C", 0.3333, 0.0, 0.2084], ["C", 0.1667, 0.1667, 0.2084], ["C", 0.3333, 0.5, 0.2084], ["C", 0.5, 0.8333, 0.2084], ["C", 0.5, 0.3333, 0.2084], ["C", 0.6667, 0.6667, 0.2084], ["C", 0.8333, 0.0, 0.2084], ["C", 0.6667, 0.1667, 0.2084], ["C", 0.8333, 0.5, 0.2084], ["C", 0.0, 0.8333, 0.2084], ["C", 0.0, 0.3333, 0.2084], ["H", 0.1667, 0.6667, 0.2292], ["H", 0.3333, 0.0, 0.2292], ["H", 0.1667, 0.1667, 0.2292], ["H", 0.3333, 0.5, 0.2292], ["H", 0.5, 0.8333, 0.2292], ["H", 0.5, 0.3333, 0.2292], ["H", 0.6667, 0.6667, 0.2292], ["H", 0.8333, 0.0, 0.2292], ["H", 0.6667, 0.1667, 0.2292], ["H", 0.8333, 0.5, 0.2292], ["H", 0.0, 0.8333, 0.2292], ["H", 0.0, 0.3333, 0.2292], ["O", 0.8534, 0.1768, 0.566], ["Sr", 0.8045, 0.3307, 0.8189], ["O", 0.2128, 0.5013, 0.7883], ["O", 0.0012, 0.5053, 0.5659], ["O", 0.3387, 0.1992, 0.8533], ["O", 0.2978, 0.135, 0.916], ["Sr", 0.4736, 0.6708, 0.681], ["Sr", 0.5826, 0.9128, 0.9411], ["O", 0.3425, 0.9704, 0.6224], ["Sr", 0.1571, 0.0094, 0.5996], ["O", 0.5655, 0.1767, 0.6717], ["O", 0.8484, 0.6777, 0.9687], ["Sr", 0.155, 0.8961, 0.7687], ["O", 0.1296, 0.8179, 0.6856], ["O", 0.1616, 0.3215, 0.9674], ["O", 0.3338, 0.0261, 0.73], ["O", 0.3368, 0.8535, 0.79], ["Sr", 0.0284, 0.3952, 0.8798], ["O", 0.0313, 0.1737, 0.7332], ["Sr", 0.7133, 0.4306, 0.8801], ["Sr", 0.8295, 0.9903, 0.5954], ["O", 0.0808, 0.2181, 0.9028], ["Sr", 0.7435, 0.6125, 0.7692], ["In", 0.0504, 0.5327, 0.771], ["O", 0.6441, 0.5926, 0.848], ["Sr", 0.4272, 0.0608, 0.8184], ["Sr", 0.5066, 0.3377, 0.9399], ["O", 0.2748, 0.1586, 0.6737], ["Sr", 0.437, 0.4061, 0.8233], ["O", 0.158, 0.8392, 0.9665], ["O", 0.685, 0.423, 0.737], ["In", 0.7266, 0.3881, 0.6582], ["O", 0.1986, 0.1105, 0.7975], ["O", 0.3617, 0.7024, 0.9673], ["O", 0.312, 0.6293, 0.5662], ["O", 0.6569, 0.7819, 0.7772], ["O", 0.3961, 0.9174, 0.9127], ["O", 0.8887, 0.3141, 0.7746], ["O", 0.2358, 0.4605, 0.674], ["O", 0.315, 0.1524, 0.9685], ["Sr", 0.7807, 0.9266, 0.7329], ["Sr", 0.8148, 0.7632, 0.6547], ["In", 0.1432, 0.0462, 0.8356], ["O", 0.0129, 0.51, 0.9667], ["Sr", 0.9064, 0.7014, 0.8332], ["O", 0.4671, 0.773, 0.8489], ["Sr", 0.6821, 0.882, 0.8209], ["O", 0.5907, 0.3242, 0.8004], ["In", 0.3117, 0.8376, 0.712], ["O", 0.4956, 0.8113, 0.7216], ["O", 0.2107, 0.2508, 0.618], ["O", 0.5032, 0.0076, 0.5668], ["O", 0.2884, 0.4534, 0.8612], ["O", 0.8304, 0.6623, 0.5647], ["Sr", 0.0784, 0.2364, 0.7771], ["Sr", 0.4944, 0.1921, 0.5939], ["O", 0.8284, 0.1417, 0.9669], ["O", 0.3165, 0.1757, 0.5651], ["Sr", 0.9008, 0.967, 0.8885], ["Sr", 0.8433, 0.3342, 0.5981], ["O", 0.166, 0.8325, 0.5674], ["Sr", 0.169, 0.8194, 0.8902], ["O", 0.9693, 0.6467, 0.7905], ["Sr", 0.5778, 0.0035, 0.8768], ["O", 0.1395, 0.6272, 0.7341], ["O", 0.5012, 0.5107, 0.9669], ["O", 0.925, 0.948, 0.8424], ["O", 0.9209, 0.8073, 0.7388], ["In", 0.5045, 0.635, 0.8733], ["Sr", 0.4897, 0.2776, 0.7065], ["Sr", 0.0492, 0.2075, 0.6532], ["O", 0.5962, 0.7525, 0.6364], ["Sr", 0.6348, 0.2264, 0.7619], ["O", 0.1756, 0.8689, 0.8428], ["O", 0.7671, 0.234, 0.892], ["O", 0.388, 0.8406, 0.6724], ["Sr", 0.1327, 0.6259, 0.6573], ["O", 0.6537, 0.0879, 0.8305], ["O", 0.4769, 0.481, 0.5656], ["In", 0.335, 0.0052, 0.6615], ["O", 0.6458, 0.5169, 0.6785], ["O", 0.7724, 0.5056, 0.922], ["Sr", 0.426, 0.8172, 0.5962], ["O", 0.984, 0.8385, 0.9167], ["O", 0.9393, 0.5161, 0.8511], ["Sr", 0.2367, 0.6746, 0.827], ["O", 0.6964, 0.8339, 0.9688], ["Sr", 0.0631, 0.3856, 0.7105], ["Sr", 0.2416, 0.5194, 0.9385], ["Sr", 0.6547, 0.6197, 0.5963], ["O", 0.6279, 0.3967, 0.6241], ["O", 0.6468, 0.8232, 0.8985], ["Sr", 0.4077, 0.3766, 0.6473], ["O", 0.6734, 0.3286, 0.9684], ["Sr", 0.8352, 0.319, 0.9377], ["O", 0.4937, 0.02, 0.9689], ["O", 0.0856, 0.584, 0.9128], ["Sr", 0.8881, 0.6076, 0.7111], ["O", 0.923, 0.8127, 0.6127], ["O", 0.8565, 0.9662, 0.6826], ["Sr", 0.2249, 0.3572, 0.5781], ["O", 0.9825, 0.5603, 0.6216], ["O", 0.6476, 0.8177, 0.5677], ["O", 0.6769, 0.3403, 0.5656], ["O", 0.475, 0.4771, 0.9033], ["O", 0.9094, 0.4367, 0.6803], ["In", 0.3285, 0.9951, 0.9431], ["Sr", 0.0877, 0.0987, 0.9443], ["Sr", 0.6941, 0.6763, 0.9345], ["O", 0.0135, 0.0262, 0.5653], ["In", 0.2905, 0.2871, 0.8874], ["O", 0.8357, 0.1557, 0.6296], ["Sr", 0.6644, 0.0111, 0.6613], ["In", 0.9904, 0.6763, 0.5896], ["Sr", 0.093, 0.01, 0.7073], ["Sr", 0.4149, 0.7185, 0.7649], ["In", 0.979, 0.6575, 0.94]]}, "structure_after_r2scan": {"lattice_angstrom": [[9.228, 5.328, 0.0], [-9.228, 5.328, 0.0], [0.0, 0.0, 51.358]], "sites_fractional": [["Si", 0.0006, 0.5057, 0.5338], ["Si", 0.1685, 0.8359, 0.5347], ["Si", 0.9974, 0.0012, 0.5343], ["Si", 0.1638, 0.3322, 0.5224], ["Si", 0.3289, 0.6616, 0.5343], ["Si", 0.3327, 0.1689, 0.5337], ["Si", 0.4999, 0.4946, 0.5341], ["Si", 0.6608, 0.8294, 0.5354], ["Si", 0.5016, 0.0034, 0.5354], ["Si", 0.6723, 0.3361, 0.5343], ["Si", 0.8329, 0.6664, 0.533], ["Si", 0.8341, 0.167, 0.5349], ["C", 0.1673, 0.6691, 0.5215], ["C", 0.3336, 0.0019, 0.5222], ["C", 0.1646, 0.1651, 0.5202], ["C", 0.3342, 0.4986, 0.5205], ["C", 0.4965, 0.832, 0.5226], ["C", 0.5017, 0.3317, 0.5215], ["C", 0.6641, 0.6651, 0.5219], ["C", 0.8299, 0.9982, 0.5223], ["C", 0.6686, 0.1671, 0.522], ["C", 0.8347, 0.5017, 0.5207], ["C", 0.0013, 0.8357, 0.522], ["C", 0.9981, 0.3357, 0.5211], ["Si", 0.1668, 0.6682, 0.4849], ["Si", 0.3339, 0.0001, 0.4852], ["Si", 0.1664, 0.1648, 0.4833], ["Si", 0.3352, 0.5013, 0.4835], ["Si", 0.4993, 0.8338, 0.4855], ["Si", 0.5013, 0.333, 0.4849], ["Si", 0.6663, 0.6663, 0.4851], ["Si", 0.8313, 0.9985, 0.4853], ["Si", 0.6665, 0.1659, 0.4853], ["Si", 0.8335, 0.5006, 0.4846], ["Si", 0.0001, 0.8335, 0.4851], ["Si", 0.9978, 0.3337, 0.4836], ["C", 0.1667, 0.5, 0.4724], ["C", 0.3333, 0.8333, 0.4724], ["C", 0.1667, 1.0, 0.4724], ["C", 0.3333, 0.3333, 0.4724], ["C", 0.5, 0.6667, 0.4724], ["C", 0.5, 0.1667, 0.4724], ["C", 0.6667, 0.5, 0.4724], ["C", 0.8333, 0.8333, 0.4724], ["C", 0.6667, 1.0, 0.4724], ["C", 0.8333, 0.3333, 0.4724], ["C", 0.0, 0.6667, 0.4724], ["C", 0.0, 0.1667, 0.4724], ["Si", 0.1667, 0.5, 0.4355], ["Si", 0.3333, 0.8333, 0.4355], ["Si", 0.1667, 1.0, 0.4355], ["Si", 0.3333, 0.3333, 0.4355], ["Si", 0.5, 0.6667, 0.4355], ["Si", 0.5, 0.1667, 0.4355], ["Si", 0.6667, 0.5, 0.4355], ["Si", 0.8333, 0.8333, 0.4355], ["Si", 0.6667, 1.0, 0.4355], ["Si", 0.8333, 0.3333, 0.4355], ["Si", 0.0, 0.6667, 0.4355], ["Si", 0.0, 0.1667, 0.4355], ["C", 0.1667, 0.6667, 0.4233], ["C", 0.3333, 0.0, 0.4233], ["C", 0.1667, 0.1667, 0.4233], ["C", 0.3333, 0.5, 0.4233], ["C", 0.5, 0.8333, 0.4233], ["C", 0.5, 0.3333, 0.4233], ["C", 0.6667, 0.6667, 0.4233], ["C", 0.8333, 0.0, 0.4233], ["C", 0.6667, 0.1667, 0.4233], ["C", 0.8333, 0.5, 0.4233], ["C", 0.0, 0.8333, 0.4233], ["C", 0.0, 0.3333, 0.4233], ["Si", 0.1667, 0.6667, 0.3865], ["Si", 0.3333, 0.0, 0.3865], ["Si", 0.1667, 0.1667, 0.3865], ["Si", 0.3333, 0.5, 0.3865], ["Si", 0.5, 0.8333, 0.3865], ["Si", 0.5, 0.3333, 0.3865], ["Si", 0.6667, 0.6667, 0.3865], ["Si", 0.8333, 0.0, 0.3865], ["Si", 0.6667, 0.1667, 0.3865], ["Si", 0.8333, 0.5, 0.3865], ["Si", 0.0, 0.8333, 0.3865], ["Si", 0.0, 0.3333, 0.3865], ["C", 1.0, 0.5, 0.3744], ["C", 0.1667, 0.8333, 0.3744], ["C", 0.0, 0.0, 0.3744], ["C", 0.1667, 0.3333, 0.3744], ["C", 0.3333, 0.6667, 0.3744], ["C", 0.3333, 0.1667, 0.3744], ["C", 0.5, 0.5, 0.3744], ["C", 0.6667, 0.8333, 0.3744], ["C", 0.5, 1.0, 0.3744], ["C", 0.6667, 0.3333, 0.3744], ["C", 0.8333, 0.6667, 0.3744], ["C", 0.8333, 0.1667, 0.3744], ["Si", 1.0, 0.5, 0.3375], ["Si", 0.1667, 0.8333, 0.3375], ["Si", 0.0, 0.0, 0.3375], ["Si", 0.1667, 0.3333, 0.3375], ["Si", 0.3333, 0.6667, 0.3375], ["Si", 0.3333, 0.1667, 0.3375], ["Si", 0.5, 0.5, 0.3375], ["Si", 0.6667, 0.8333, 0.3375], ["Si", 0.5, 1.0, 0.3375], ["Si", 0.6667, 0.3333, 0.3375], ["Si", 0.8333, 0.6667, 0.3375], ["Si", 0.8333, 0.1667, 0.3375], ["C", 0.1667, 0.6667, 0.3252], ["C", 0.3333, 0.0, 0.3252], ["C", 0.1667, 0.1667, 0.3252], ["C", 0.3333, 0.5, 0.3252], ["C", 0.5, 0.8333, 0.3252], ["C", 0.5, 0.3333, 0.3252], ["C", 0.6667, 0.6667, 0.3252], ["C", 0.8333, 0.0, 0.3252], ["C", 0.6667, 0.1667, 0.3252], ["C", 0.8333, 0.5, 0.3252], ["C", 0.0, 0.8333, 0.3252], ["C", 0.0, 0.3333, 0.3252], ["H", 0.1667, 0.6667, 0.3044], ["H", 0.3333, 0.0, 0.3044], ["H", 0.1667, 0.1667, 0.3044], ["H", 0.3333, 0.5, 0.3044], ["H", 0.5, 0.8333, 0.3044], ["H", 0.5, 0.3333, 0.3044], ["H", 0.6667, 0.6667, 0.3044], ["H", 0.8333, 0.0, 0.3044], ["H", 0.6667, 0.1667, 0.3044], ["H", 0.8333, 0.5, 0.3044], ["H", 0.0, 0.8333, 0.3044], ["H", 0.0, 0.3333, 0.3044], ["Si", 0.9991, 0.4989, 0.9987], ["Si", 0.1663, 0.832, 0.999], ["Si", 0.9986, 0.9979, 0.0091], ["Si", 0.167, 0.3349, 0.9997], ["Si", 0.336, 0.6703, 0.9991], ["Si", 0.3316, 0.1636, 0.0007], ["Si", 0.4995, 0.5036, 0.9989], ["Si", 0.6718, 0.832, 0.9993], ["Si", 0.5018, 0.0041, 0.9997], ["Si", 0.6655, 0.3316, 0.9996], ["Si", 0.8311, 0.6638, 0.0001], ["Si", 0.8368, 0.1653, 0.9985], ["C", 0.1661, 0.6668, 0.0113], ["C", 0.332, 0.9977, 0.0122], ["C", 0.1665, 0.1669, 0.0129], ["C", 0.333, 0.5016, 0.0119], ["C", 0.5041, 0.8363, 0.0113], ["C", 0.4977, 0.3332, 0.0116], ["C", 0.667, 0.6657, 0.0124], ["C", 0.833, 0.9995, 0.0131], ["C", 0.6697, 0.1666, 0.0119], ["C", 0.8336, 0.4991, 0.012], ["C", 0.0005, 0.8312, 0.0126], ["C", 0.0002, 0.3335, 0.0117], ["Si", 0.1668, 0.6666, 0.0483], ["Si", 0.3335, 0.9991, 0.0489], ["Si", 0.1673, 0.1678, 0.0501], ["Si", 0.3332, 0.5008, 0.0485], ["Si", 0.5007, 0.8336, 0.0483], ["Si", 0.5, 0.3336, 0.0485], ["Si", 0.6658, 0.6656, 0.0488], ["Si", 0.832, 0.0, 0.05], ["Si", 0.6677, 0.1669, 0.0485], ["Si", 0.8329, 0.4991, 0.0486], ["Si", 0.0001, 0.8319, 0.0499], ["Si", 0.9997, 0.3341, 0.0484], ["C", 0.1667, 0.5, 0.0612], ["C", 0.3333, 0.8333, 0.0612], ["C", 0.1667, 1.0, 0.0612], ["C", 0.3333, 0.3333, 0.0612], ["C", 0.5, 0.6667, 0.0612], ["C", 0.5, 0.1667, 0.0612], ["C", 0.6667, 0.5, 0.0612], ["C", 0.8333, 0.8333, 0.0612], ["C", 0.6667, 1.0, 0.0612], ["C", 0.8333, 0.3333, 0.0612], ["C", 0.0, 0.6667, 0.0612], ["C", 0.0, 0.1667, 0.0612], ["Si", 0.1667, 0.5, 0.0981], ["Si", 0.3333, 0.8333, 0.0981], ["Si", 0.1667, 1.0, 0.0981], ["Si", 0.3333, 0.3333, 0.0981], ["Si", 0.5, 0.6667, 0.0981], ["Si", 0.5, 0.1667, 0.0981], ["Si", 0.6667, 0.5, 0.0981], ["Si", 0.8333, 0.8333, 0.0981], ["Si", 0.6667, 1.0, 0.0981], ["Si", 0.8333, 0.3333, 0.0981], ["Si", 0.0, 0.6667, 0.0981], ["Si", 0.0, 0.1667, 0.0981], ["C", 0.1667, 0.6667, 0.1103], ["C", 0.3333, 0.0, 0.1103], ["C", 0.1667, 0.1667, 0.1103], ["C", 0.3333, 0.5, 0.1103], ["C", 0.5, 0.8333, 0.1103], ["C", 0.5, 0.3333, 0.1103], ["C", 0.6667, 0.6667, 0.1103], ["C", 0.8333, 0.0, 0.1103], ["C", 0.6667, 0.1667, 0.1103], ["C", 0.8333, 0.5, 0.1103], ["C", 0.0, 0.8333, 0.1103], ["C", 0.0, 0.3333, 0.1103], ["Si", 0.1667, 0.6667, 0.1471], ["Si", 0.3333, 0.0, 0.1471], ["Si", 0.1667, 0.1667, 0.1471], ["Si", 0.3333, 0.5, 0.1471], ["Si", 0.5, 0.8333, 0.1471], ["Si", 0.5, 0.3333, 0.1471], ["Si", 0.6667, 0.6667, 0.1471], ["Si", 0.8333, 0.0, 0.1471], ["Si", 0.6667, 0.1667, 0.1471], ["Si", 0.8333, 0.5, 0.1471], ["Si", 0.0, 0.8333, 0.1471], ["Si", 0.0, 0.3333, 0.1471], ["C", 1.0, 0.5, 0.1592], ["C", 0.1667, 0.8333, 0.1592], ["C", 0.0, 0.0, 0.1592], ["C", 0.1667, 0.3333, 0.1592], ["C", 0.3333, 0.6667, 0.1592], ["C", 0.3333, 0.1667, 0.1592], ["C", 0.5, 0.5, 0.1592], ["C", 0.6667, 0.8333, 0.1592], ["C", 0.5, 1.0, 0.1592], ["C", 0.6667, 0.3333, 0.1592], ["C", 0.8333, 0.6667, 0.1592], ["C", 0.8333, 0.1667, 0.1592], ["Si", 1.0, 0.5, 0.1961], ["Si", 0.1667, 0.8333, 0.1961], ["Si", 0.0, 0.0, 0.1961], ["Si", 0.1667, 0.3333, 0.1961], ["Si", 0.3333, 0.6667, 0.1961], ["Si", 0.3333, 0.1667, 0.1961], ["Si", 0.5, 0.5, 0.1961], ["Si", 0.6667, 0.8333, 0.1961], ["Si", 0.5, 1.0, 0.1961], ["Si", 0.6667, 0.3333, 0.1961], ["Si", 0.8333, 0.6667, 0.1961], ["Si", 0.8333, 0.1667, 0.1961], ["C", 0.1667, 0.6667, 0.2084], ["C", 0.3333, 0.0, 0.2084], ["C", 0.1667, 0.1667, 0.2084], ["C", 0.3333, 0.5, 0.2084], ["C", 0.5, 0.8333, 0.2084], ["C", 0.5, 0.3333, 0.2084], ["C", 0.6667, 0.6667, 0.2084], ["C", 0.8333, 0.0, 0.2084], ["C", 0.6667, 0.1667, 0.2084], ["C", 0.8333, 0.5, 0.2084], ["C", 0.0, 0.8333, 0.2084], ["C", 0.0, 0.3333, 0.2084], ["H", 0.1667, 0.6667, 0.2292], ["H", 0.3333, 0.0, 0.2292], ["H", 0.1667, 0.1667, 0.2292], ["H", 0.3333, 0.5, 0.2292], ["H", 0.5, 0.8333, 0.2292], ["H", 0.5, 0.3333, 0.2292], ["H", 0.6667, 0.6667, 0.2292], ["H", 0.8333, 0.0, 0.2292], ["H", 0.6667, 0.1667, 0.2292], ["H", 0.8333, 0.5, 0.2292], ["H", 0.0, 0.8333, 0.2292], ["H", 0.0, 0.3333, 0.2292], ["O", 0.8576, 0.1845, 0.5661], ["Sr", 0.7726, 0.3077, 0.8211], ["O", 0.1773, 0.4814, 0.7905], ["O", 0.0018, 0.5091, 0.5653], ["O", 0.3022, 0.1815, 0.8546], ["O", 0.2767, 0.127, 0.9166], ["Sr", 0.476, 0.6844, 0.6841], ["Sr", 0.5296, 0.8582, 0.9416], ["O", 0.3515, 0.9962, 0.6221], ["Sr", 0.1571, 0.0184, 0.5993], ["O", 0.5639, 0.1736, 0.6755], ["O", 0.8443, 0.6768, 0.969], ["Sr", 0.1281, 0.88, 0.7704], ["O", 0.0991, 0.7887, 0.6907], ["O", 0.1671, 0.3197, 0.9685], ["O", 0.3117, 0.0223, 0.7316], ["O", 0.3107, 0.8432, 0.7918], ["Sr", 0.0084, 0.393, 0.8811], ["O", 0.011, 0.1603, 0.7335], ["Sr", 0.6883, 0.4194, 0.8813], ["Sr", 0.8261, 0.9965, 0.5938], ["O", 0.0601, 0.2181, 0.9058], ["Sr", 0.7173, 0.6005, 0.7712], ["In", 0.0115, 0.5072, 0.7732], ["O", 0.6134, 0.5868, 0.8463], ["Sr", 0.3982, 0.0402, 0.8217], ["Sr", 0.4886, 0.3375, 0.9412], ["O", 0.2595, 0.1497, 0.6743], ["Sr", 0.4016, 0.3874, 0.8246], ["O", 0.1525, 0.833, 0.9665], ["O", 0.6528, 0.408, 0.74], ["In", 0.7219, 0.3776, 0.6615], ["O", 0.1623, 0.0929, 0.798], ["O", 0.3417, 0.6821, 0.9676], ["O", 0.3146, 0.6283, 0.5651], ["O", 0.6269, 0.7663, 0.7782], ["O", 0.3831, 0.9199, 0.9131], ["O", 0.8507, 0.2892, 0.7763], ["O", 0.242, 0.4643, 0.6768], ["O", 0.3072, 0.1488, 0.9691], ["Sr", 0.7562, 0.9127, 0.7353], ["Sr", 0.8057, 0.7462, 0.6559], ["In", 0.1109, 0.0319, 0.8362], ["O", 0.9994, 0.4978, 0.9664], ["Sr", 0.8774, 0.6874, 0.8349], ["O", 0.4299, 0.7575, 0.8506], ["Sr", 0.6477, 0.8561, 0.8231], ["O", 0.5549, 0.2975, 0.8034], ["In", 0.292, 0.8375, 0.7128], ["O", 0.462, 0.8023, 0.7246], ["O", 0.236, 0.2728, 0.6182], ["O", 0.5013, 0.0115, 0.5671], ["O", 0.2606, 0.4375, 0.8625], ["O", 0.8325, 0.6657, 0.5646], ["Sr", 0.0453, 0.2171, 0.7781], ["Sr", 0.4998, 0.2095, 0.5927], ["O", 0.8471, 0.1497, 0.9675], ["O", 0.3138, 0.1766, 0.5648], ["Sr", 0.8812, 0.9666, 0.8907], ["Sr", 0.8568, 0.3456, 0.5985], ["O", 0.173, 0.8375, 0.5673], ["Sr", 0.1557, 0.8293, 0.8915], ["O", 0.941, 0.6316, 0.7921], ["Sr", 0.5602, 0.9907, 0.8783], ["O", 0.1059, 0.602, 0.7374], ["O", 0.5021, 0.5168, 0.9675], ["O", 0.8952, 0.9373, 0.8444], ["O", 0.8976, 0.7939, 0.7412], ["In", 0.4776, 0.6216, 0.8736], ["Sr", 0.4663, 0.2755, 0.7079], ["Sr", 0.0796, 0.2278, 0.6528], ["O", 0.5733, 0.6924, 0.6395], ["Sr", 0.5927, 0.2026, 0.764], ["O", 0.1439, 0.8561, 0.8435], ["O", 0.7466, 0.2297, 0.8911], ["O", 0.3809, 0.8509, 0.6732], ["Sr", 0.133, 0.6255, 0.6598], ["O", 0.6263, 0.0656, 0.8318], ["O", 0.4795, 0.4795, 0.5654], ["In", 0.3474, 0.0238, 0.661], ["O", 0.6461, 0.5051, 0.6812], ["O", 0.7602, 0.4973, 0.9224], ["Sr", 0.3644, 0.8116, 0.5941], ["O", 0.9624, 0.8317, 0.9171], ["O", 0.916, 0.5038, 0.8511], ["Sr", 0.1993, 0.6585, 0.8287], ["O", 0.6959, 0.8408, 0.9682], ["Sr", 0.0599, 0.3829, 0.712], ["Sr", 0.2047, 0.4997, 0.9395], ["Sr", 0.6541, 0.6327, 0.5947], ["O", 0.6559, 0.4036, 0.6255], ["O", 0.6247, 0.8103, 0.8983], ["Sr", 0.438, 0.4181, 0.6463], ["O", 0.659, 0.3253, 0.9685], ["Sr", 0.8046, 0.2959, 0.9386], ["O", 0.4948, 0.0154, 0.9678], ["O", 0.077, 0.5907, 0.9122], ["Sr", 0.8722, 0.5912, 0.7143], ["O", 0.9234, 0.8093, 0.6139], ["O", 0.7986, 0.917, 0.6871], ["Sr", 0.231, 0.3718, 0.5779], ["O", 0.0556, 0.591, 0.6175], ["O", 0.6518, 0.8199, 0.5671], ["O", 0.6867, 0.3453, 0.5656], ["O", 0.4618, 0.4654, 0.9023], ["O", 0.9087, 0.4273, 0.6813], ["In", 0.3215, 0.9969, 0.9445], ["Sr", 0.0643, 0.0925, 0.9473], ["Sr", 0.6911, 0.6754, 0.9351], ["O", 0.01, 0.0227, 0.5654], ["In", 0.2657, 0.2761, 0.8892], ["O", 0.8491, 0.1562, 0.6315], ["Sr", 0.6716, 0.02, 0.6629], ["In", 0.9927, 0.6806, 0.5889], ["Sr", 0.0702, 0.9924, 0.7085], ["Sr", 0.3805, 0.7023, 0.7672], ["In", 0.9674, 0.6485, 0.9406]]}, "definitions": "The barrier for holes is the channel's valence edge less the insulator's, and that for electrons is the insulator's conduction edge less the channel's. By our own rule, the glass's valence edge passes over one filled level for every 20 anions, which in oxides usually puts it 0.2 to 0.7 eV under the highest, and with nitrogen can put it further. Its conduction edge passes over up to as many empty levels that are spread over fewer than ten atoms.", "run_times": ["r²SCAN and HSE06 on the channel's crystal (8 atoms): 8 s on 16 vCPUs (Intel Xeon).", "melt, quench and vibrations of the glass with PET-MAD, 6 runs (105 atoms): 1,343 to 1,668 s each on 4 vCPUs (AMD EPYC).", "r²SCAN relaxation of the glass in the DFT code, 6 runs (105 atoms): 202 to 889 s each on 16 vCPUs (AMD EPYC, Intel Xeon).", "levels of the glass in the DFT code, once with HSE06 and twice with dielectric-dependent PBE0, 6 runs (105 atoms): 339 to 580 s each on 16 vCPUs (AMD EPYC, Intel Xeon).", "melt and quench of the insulator on the channel with PET-MAD, 10 runs (285 atoms): 928 to 1,990 s each on 16 vCPUs (AMD EPYC).", "r²SCAN relaxation of the stack in the DFT code, 10 runs (381 atoms): 264 to 814 s each on 16 vCPUs (AMD EPYC, Intel Xeon)."]}